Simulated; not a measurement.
{"formula": "Sc4GeAs2Se", "space_group": "P2/m", "property": "surface energy and work function", "of": {"face": "(1 0 -1)", "terminations": ["Sc2GeAs, with Sc2AsSe at 2.74 Å beneath it as cut", "Sc2AsSe, with Sc2GeAs at 2.74 Å beneath it as cut"]}, "method": {"name": "r²SCAN on a slab", "program": "dft", "known_error": "In our r²SCAN tests, work functions were 0.2 eV too low on average and up to 0.7 (37 faces of 16 crystals), and five elements' mean surface energies within 21% of measurement; compounds' are untested."}, "notes": ["The surface stress is rough: in our test on one face of a metal, it went from 0.8 to 1.9 N/m with the mesh and the thickness.", "The cut breaks 6.6 Sc–As (2.72 to 2.76 Å), 3.3 Sc–Ge (2.72 Å) and 3.3 Sc–Se (2.76 Å) bonds per nm², for the two new faces together.", "The slab's two sides differ, so its energy and stress are their means, and any pair of numbers is in the order of the terminations.", "The slab is bare and stoichiometric. A learned potential (PET-OMat) chose its cut and starting positions, from which r²SCAN relaxed it, with its middle held. A reconstruction may have been missed, and no other thickness was tried."], "structure": {"cell": {"a": 6.71, "b": 3.867, "c": 6.737, "beta": 109.24}, "sites": [["Sc", "2m", 0.2556, 0, 0.7598], ["Sc", "2n", 0.2519, 0.5, 0.2475], ["Ge", "1a", 0, 0, 0], ["As", "1e", 0.5, 0.5, 0], ["As", "1g", 0.5, 0, 0.5], ["Se", "1f", 0, 0.5, 0.5]], "relaxed_in": "r²SCAN", "starting_structure": "a calculated one from the Alexandria database", "slab": {"atoms": 24, "thickness_A": 16.4, "surface_cell": {"a": 3.87, "b": 7.79, "gamma": 90.0}}}, "values": {"mean_surface_energy_J_per_m2": 0.73, "work_function_eV": [4.47, 3.7], "mean_tensile_surface_stress_averaged_over_directions_N_per_m": 1.7, "outer_atoms_move_out_from_slab_middle_A": [{"Sc": -0.09, "Ge": 0.1, "As": 0.05}, {"Sc": -0.17, "As": 0.15, "Se": 0.14}]}, "ground_state": {"method": "r²SCAN", "program": "dft", "energy_above_hull_meV_per_atom": 15, "magnetic_order": "none"}, "run_times": {"this_property": ["The learned potential PET-OMat, first guess at the structure, which DFT may not use (8 atoms): 10 s on 4 vCPUs (Intel Xeon).", "The learned potential PET-OMat, screening and relaxations of candidate slabs, 3 runs (at most 112 atoms): from 27 s (1 face) to 2.7 min (14 faces) on 16 vCPUs (AMD EPYC), summing to 3.8 min.", "r²SCAN relaxation in a fixed cell, 3 runs (cell with vacuum, 4 steps): from 24 s (24 atoms, 50 k-points) to 62 s (32 atoms, 30 k-points) on 16 vCPUs, summing to 2.2 min.", "r²SCAN single point, 6 runs: from 22 s (8 atoms, 1,176 k-points) to 72 s (32 atoms, 49 k-points, cell with vacuum) on 16 vCPUs, summing to 4.0 min.", "Together these used 2.7 vCPU-hours.", "These runs were for 3 cuts of its faces together."]}}